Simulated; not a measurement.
{"formula": "Cs3HgCd2F9", "space_group": "P-3m1", "property": "electric field gradients and quadrupole couplings", "method": {"name": "r²SCAN", "program": "dft", "known_error": "These runs use's own PAW data, which differ from the ground state's."}, "notes": ["The gradients are for atoms at rest. Vzz is the tensor's principal value of largest size. A coupling is the size of eQVzz/h, for the isotope's tabulated quadrupole moment Q (Stone, IAEA, INDC(NDS)-0833, 2021). A site's number counts its element's sites in the structure's order.", "Spin–orbit coupling is left out, which can move the gradients at and beside Hg. In our tests it moved some heavy elements' by next to nothing, and Bi's in Bi₂Se₃ by over half.", "We haven't compared a gradient at Hg with measurement, so the known error doesn't cover it.", "The remaining notes are on the crystal's structure and ground state.", "The gap of a halide in r²SCAN is typically 25 to 35% too narrow, by our tests."], "values": {"sites": {"Cs1": {"Vzz_1e21_V_per_m2": 0.022, "asymmetry": 0.0, "isotope": "133Cs", "quadrupole_coupling_size_MHz": 0.0019, "highest_NQR_line_MHz": 0.0004}, "Cs2": {"Vzz_1e21_V_per_m2": 0.018, "asymmetry": 0.0, "isotope": "133Cs", "quadrupole_coupling_size_MHz": 0.0015, "highest_NQR_line_MHz": 0.0003}, "Hg": {"Vzz_1e21_V_per_m2": -0.74, "asymmetry": 0.0, "Vzz_axis": "along c", "isotope": "201Hg", "quadrupole_coupling_size_MHz": 6.89, "highest_NQR_line_MHz": 3.44}, "Cd": {"Vzz_1e21_V_per_m2": 0.17, "asymmetry": 0.0}, "F1": {"Vzz_1e21_V_per_m2": 8.75, "asymmetry": 0.0}, "F2": {"Vzz_1e21_V_per_m2": 10.3, "asymmetry": 0.0}}}, "structure": {"cell": {"a": 6.38, "c": 7.819}, "sites": [["Cs", "1a", 0, 0, 0], ["Cs", "2d", "1/3", "2/3", 0.3355], ["Hg", "1b", 0, 0, 0.5], ["Cd", "2d", "1/3", "2/3", 0.8386], ["F", "3e", 0.5, 0, 0], ["F", "6i", 0.1698, 0.8302, 0.6714]], "relaxed_in": "r²SCAN", "starting_structure": "a calculated one from the Alexandria database"}, "ground_state": {"method": "r²SCAN", "program": "dft", "energy_above_hull_meV_per_atom": 0, "magnetic_order": "none"}, "run_times": {"this_property": ["r²SCAN single point with electric field gradients (15 atoms, 144 k-points): 10 s on 4 vCPUs (Intel Xeon)."]}}